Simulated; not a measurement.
{"formula": "Sc(SO4)Cl", "space_group": "P4/nmm", "property": "relaxed structure and formation energy", "method": {"name": "r²SCAN", "program": "dft", "known_error": "On oxides and halides in our tests, it missed measured formation enthalpies by 0.07 eV per atom and volumes by 1% on average. Its competing phases and elements may have used any of our builds. Put on one zero, their energies agreed within 0.13 meV per atom in nine of ten, but about one magnetic run in fifty ended in another state."}, "notes": ["A learned potential took the relaxation's first steps, and DFT finished it. No distortion of lower symmetry was looked for, except any that an order of spins or orbitals brings, so the crystal may be unstable against one.", "The hull is built from a list of measured and predicted phases of these elements, in the same method. Most of those were relaxed by a learned potential and then loosely by DFT, which in a few left the potential's cell as it was.", "In our tests the cohesive energies of 22 transition metals missed by 0.4 eV per atom on average, and a compound carries its elements' errors in proportion.", "Our list of phases has no other structure of this formula, so none was compared.", "The gap in r²SCAN is typically 20 to 30% too narrow, by our tests."], "structure": {"origin_choice": 2, "cell": {"a": 6.528, "c": 5.018}, "sites": [["Sc", "2c", 0.25, 0.25, 0.1934], ["S", "2a", 0.75, 0.25, 0], ["Cl", "2c", 0.25, 0.25, 0.6827], ["O", "8i", 0.25, 0.5674, 0.1723]], "relaxed_in": "r²SCAN", "before_relaxation": {"source": "a calculated one, made by putting other elements into a structure from the Materials Project or the Crystallography Open Database and relaxing it with the learned potential PET-OMat", "space_group": "P4/nmm", "origin_choice": 2, "cell": {"a": 6.589, "c": 5.058}, "sites": [["Sc", "2c", 0.25, 0.25, 0.194], ["S", "2a", 0.75, 0.25, 0], ["Cl", "2c", 0.25, 0.25, 0.6791], ["O", "8i", 0.25, 0.5674, 0.1715]]}}, "values": {"formation_energy_eV_per_atom": -2.272, "energy_above_hull_meV_per_atom": 13, "cohesive_energy_eV_per_atom": 5.08, "band_gap_eV": 4.51, "gap_is_direct": false, "least_direct_gap_eV": 4.74, "density_g_per_cm3": 2.74, "volume_Å3_per_atom": 15.28, "magnetic_order": "none", "dimensions_of_bonding": 3, "is_polar": false, "nearest_neighbours_Å": {"S–O": 1.47, "Sc–O": 2.07, "Sc–Cl": 2.45}, "neighbours": {"Sc": "4 O at 2.07 Å and 2 Cl at 2.45 and 2.56 Å [ScO₄Cl₂ octahedron]", "S": "4 O at 1.47 Å", "Cl": "2 Sc at 2.45 and 2.56 Å (180° apart)", "O": "1 S at 1.47 Å and 1 Sc at 2.07 Å (S–O–Sc 147°)"}, "lowest_mixture_of_other_formulas": [{"formula": "Sc2(SO4)3", "space_group": "R-3c", "share_of_atoms": 0.809, "formation_energy_eV_per_atom": -2.247, "structure_is_from": "the Materials Project"}, {"formula": "ScCl3", "space_group": "R-3", "share_of_atoms": 0.191, "formation_energy_eV_per_atom": -2.446, "structure_is_from": "the Materials Project"}], "energy_above_that_mixture_meV_per_atom": 13}, "notes_on_the_results": {"notes": ["Through its 2 Cl and 4 O, Sc shares corners with 2 Sc (Sc–Cl–Sc 180°) and 4 S. Through its 4 O, S shares corners with 4 Sc.", "The formation energy is relative to hcp Sc (ferromagnetic in r²SCAN, unlike the real metal; the moments lower that metal by about 40 meV per Sc atom), orthorhombic S₈, Cl₂ molecules and O₂ molecules.", "No moments survive from a start with parallel spins.", "The band gap is indirect, from a point near k = (0.3, 0, 0.5) to M. The least direct gap lies at Γ. Here k is in the reciprocal axes of the conventional cell."]}, "run_times": {"relaxation_and_ground_state": ["The learned potential PET-MAD, first guess at the structure, which DFT may not use (14 atoms): 13 s on 4 vCPUs (Intel Xeon).", "r²SCAN single point, 2 runs (14 atoms): 5 s (160 k-points) and 6 s (48 k-points, spin-polarised) on 4 vCPUs.", "r²SCAN relaxation (14 atoms, 48 k-points, 6 steps): 16 s on 4 vCPUs (Intel Xeon Platinum 8124M).", "r²SCAN single point with band energies, 3 runs (14 atoms, 48 k-points): from 6 s (bands at 29 k-points) to 30 s (bands at 55 k-points) on 4 vCPUs (Intel Xeon), summing to 45 s.", "Together these used 5.7 vCPU-minutes."]}}